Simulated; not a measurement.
{"formula": "GeVTe4", "space_group": "Cmc2_1", "property": "band gap and magnetic moments under pressure", "method": {"name": "r²SCAN+rVV10, from cells of slightly less and more volume with the shape and atoms relaxed, at 0 K", "program": "dft", "known_error": "In our tests of r²SCAN on nine mostly stiff crystals without moments, the gap's dE/d ln V was on average 1.0 eV from the measured one and its dE/dP 7 meV per GPa, though a soft crystal's error per GPa can be many times that, and those tests say nothing of a magnet's slopes."}, "notes": ["Its molecules, chains or layers are only weakly bound to one another, so the modulus, and any slope per GPa, is rough.", "The slopes leave out spin–orbit coupling, which can change them.", "The remaining notes are on the crystal's structure and ground state.", "Without a U, the gap in r²SCAN+rVV10 of a compound with moments on an open d shell can be several times too narrow.", "r²SCAN+rVV10 can choose the wrong magnetic order, or give one to a crystal that really has none."], "caution": "Some of these results are doubtful; see the notes after them.", "values": {"gap_slope_with_pressure_meV_per_GPa": 10.7, "gap_slope_with_log_volume_eV": -0.26, "least_direct_gap_slope_with_log_volume_eV": -0.28, "log_moment_slope_with_log_volume": 0.69, "hydrostatic_bulk_modulus_GPa": 24.5}, "structure": {"cell": {"a": 3.937, "b": 15.878, "c": 10.725}, "sites": [["Ge", "4a", 0, 0.2319, 0], ["V", "4a", 0, 0.3432, 0.1836], ["Te", "4a", 0, 0.0273, 0.7183], ["Te", "4a", 0, 0.1067, 0.4988], ["Te", "4a", 0, 0.2733, 0.7563], ["Te", "4a", 0, 0.3781, 0.4538]], "relaxed_in": "r²SCAN+rVV10", "starting_structure": "a calculated one from the Open Quantum Materials Database"}, "ground_state": {"method": "r²SCAN+rVV10", "program": "dft", "energy_above_hull_meV_per_atom": 64, "band_gap_eV": 0.5, "band_gap_with_spin_orbit_eV": 0.4, "magnetic_order": "antiferromagnetic"}, "notes_on_the_results": {"notes": ["With 2% less and more volume (steps of 0.02 in ln V), and the shape and atoms relaxed, in the same magnetic order, the pressure changes by +0.54 and −0.44 GPa, which is a bulk modulus of 24.5 GPa. Each 1% of volume changes a by 0.12%, b by 0.74% and c by 0.14%.", "The r²SCAN+rVV10 gap changes by +7 meV when squeezed and by −4 meV when stretched, so dE/d ln V is −0.26 eV and dE/dP is 10.7 meV per GPa.", "The gap stays direct, so the least direct gap has nearly the same slope.", "The integral of the spin density's size, which is 0.42 μB per atom, changes by −1.43% when squeezed and by +1.34% when stretched, so d ln m/d ln V is 0.69.", "A slope of under 1 eV in the volume is within the method's error, so even its sign is unsure."]}, "run_times": {"this_property": ["r²SCAN+rVV10 relaxation in a fixed cell, 6 runs (24 atoms, 60 k-points, spin-polarised): from 83 s to 2.2 min (both of those: 4 steps) on 16 vCPUs (Intel Xeon), summing to 11 min.", "r²SCAN+rVV10 single point with band energies, 3 runs (24 atoms, 60 k-points, bands at 51 k-points, spin-polarised): 1.7 to 2.7 min each on 16 vCPUs (Intel Xeon), summing to 6.5 min.", "Together these used 4.7 vCPU-hours."]}}